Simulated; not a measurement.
{"formula": "YSiO2N", "space_group": "C2/c", "property": "point defect", "of": {"defect": "P on Si's site", "site": ["Si", "8f", 0.0798, 0.1722, 0.6288]}, "method": {"name": "HSE06 supercell at one k-point, with the atoms held where r²SCAN left them after a search in PBEsol, and corrected for its size", "program": "VASP 6.6.1, with our DFT code for the band gap and the permittivities, and pydefect 0.10.1 for the correction"}, "notes": ["VASP then ran HSE06 on six of the defect's structures and on the perfect cell, with the atoms held. Those are the states that were stable in r²SCAN or might become so, and the hybrid hasn't tested any other charge. The valence-band top is the perfect cell's highest level, moved by r²SCAN's step from its k-point to the true top, and the gap of 5.8 eV is HSE06's by our DFT code.", "Only the nearest neighbours are listed, so longer bonds may be left out.", "The remaining notes are on the crystal's structure and ground state.", "The gap in r²SCAN is typically 20 to 30% too narrow, by our tests."], "caution": "Some of these results are doubtful; see the notes after them.", "values": {"host_band_gap_eV": 5.77, "stable_charges": null, "transition_levels": [{"charges": "+1/-1", "above_valence_band_eV": 4.44, "below_conduction_band_eV": 1.33}, {"charges": "-1/-3", "above_valence_band_eV": null, "below_conduction_band_eV": null}]}, "structure": {"cell": {"a": 7.03, "b": 12.197, "c": 18.19, "beta": 90.86}, "sites": [["Y", "4a", 0, 0, 0], ["Y", "4e", 0, 0.0084, 0.25], ["Y", "4e", 0, 0.3186, 0.25], ["Y", "4e", 0, 0.6551, 0.25], ["Y", "8f", 0.0196, 0.3344, 0.5006], ["Si", "8f", 0.0798, 0.1722, 0.6288], ["Si", "8f", 0.205, 0.2106, 0.1211], ["Si", "8f", 0.2161, 0.4562, 0.125], ["O", "8f", 0.1383, 0.1535, 0.1982], ["O", "8f", 0.1435, 0.1555, 0.042], ["O", "8f", 0.1641, 0.4841, 0.7028], ["O", "8f", 0.1663, 0.483, 0.5465], ["O", "8f", 0.1942, 0.1769, 0.708], ["O", "8f", 0.1966, 0.175, 0.5516], ["N", "8f", 0.0421, 0.0524, 0.8732], ["N", "8f", 0.0538, 0.2888, 0.8746], ["N", "8f", 0.0966, 0.3355, 0.123]], "relaxed_in": "r²SCAN", "starting_structure": "a measured one from the Crystallography Open Database"}, "ground_state": {"method": "r²SCAN", "program": "our DFT code", "energy_above_hull_meV_per_atom": 0, "magnetic_order": "none"}, "notes_on_the_results": {"notes": ["By its imaginary polar vibration the perfect crystal would distort at 0 K, and these numbers are for the undistorted form.", "Charges from +1 to −3 were calculated, in a supercell of 180 atoms whose images lie 12.2 Å apart. There, at one mean-value k-point, away from Γ, VASP relaxed 22 defect structures with PBEsol, and then, with r²SCAN, the best at each charge that the defect held. A relaxation stops, often at its first step in the second functional, once it is predicted to gain under 4 meV more in the first or 8 meV in the second, and that gain is counted. One that runs out of steps may have up to 50 meV left. The size correction (after Kumagai and Oba) uses a static permittivity taken as 11 to 32 by axis. In our DFT code's perturbation theory with r²SCAN a polar vibration is imaginary, at 31i cm⁻¹, so the crystal has no static permittivity of its own, and that vibration is taken as real and very soft. Of three sites it is on the one that is lowest at a charge of +1, by 0.02 and 0.03 eV in PBEsol. Its other charges were started only there, and on another site its levels may differ.", "The study in r²SCAN has these doubts. At a charge of −3, but for the move of the conduction-band bottom to HSE06's, electrons are bound hardly more deeply than in the perfect crystal, if at all, and may lie on the host. So that charge isn't counted. Whether a charge more negative than −1 is stable isn't known, since that turns on an energy that this method can't give. The hybrid ran only on its structures, so a level beside a charge of −3 isn't settled here either.", "As the Fermi level rises through the gap, the defect's charge seems to go from +1 to −1, then −3. (+1/−1) lies 4.44 eV above the valence-band top and 1.33 eV below the conduction-band bottom. It takes more than one electron at once (negative U), and there the charge 0 lies 1.23 eV higher. (−1/−3) isn't settled, and came out 5.16 eV above the valence-band top and 0.61 eV below the conduction-band bottom. It takes more than one electron at once (negative U), and there the charge −2 lies 0.24 eV higher.", "Counting from the valence-band top, the study from r²SCAN's energies, in the same gap, has (+1/−1) at 4.40 eV; (−1/−3) at 5.07 eV. Not all of that study's levels are settled.", "At a charge of +1, it has 2 O at 1.55 Å and 2 N at 1.61 Å, where Si had 2 O at 1.64 Å and 2 N at 1.70 Å. At a charge of −1, it has 2 N at 1.68 Å and 1 O at 1.68 Å, where Si had 2 O at 1.64 Å and 2 N at 1.70 Å (of which 1 O is now 2.62 Å away), and lies 0.3 Å off the site, and one O atom has moved 1.2 Å away from the defect's site. At a charge of −3, it has 1 N at 1.67 Å and 1 O at 1.68 Å, where Si had 2 O at 1.64 Å and 2 N at 1.70 Å (of which 1 O is now 2.87 Å away and 1 N is now 3.80 Å away), and lies 1.6 Å off the site, and one O atom has moved 0.7 Å away from the defect's site.", "HSE06 often makes so wide a gap too narrow, by a few tenths of an eV or, in the widest, by over 2 eV, so levels may lie further from one edge or both than is given, and one just inside the true gap may be missed."], "on_the_method": {"known_error": "Twenty donors' levels were 0.13 eV from measured ones on average, but the eight deeper than 0.1 eV were 0.3 off and the worst 1.2."}}, "run_times": {"this_property": ["Our DFT code, r²SCAN single point (60 atoms, 12 k-points): 6 s on 16 vCPUs (AMD EPYC).", "Our DFT code, HSE06 single point with band energies (60 atoms, 9 k-points, bands at 4 k-points): 9.0 min on 16 vCPUs (AMD EPYC).", "Our DFT code, r²SCAN single point with band energies (60 atoms, 30 k-points, bands at 4 k-points): 13 s on 16 vCPUs (AMD EPYC).", "Our DFT code, r²SCAN DFPT Γ-point phonons, permittivity and Born charges with their ground state (60 atoms, 12 k-points, further k-points of its own for the field's response): 3.6 min on 16 vCPUs (AMD EPYC).", "pydefect, finite-size charge corrections, 33 runs: 2 to 9 s each on 4 vCPUs, summing to 1.7 min.", "Its runs, timed or not, include those on the perfect crystal, and the semilocal search for the defect's structures."]}}